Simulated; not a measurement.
{"formula": "Y2CrN4", "space_group": "P2_1/m", "property": "Seebeck coefficient against doping and temperature", "of": {"carriers": "holes"}, "method": {"name": "Boltzmann equation at a constant relaxation time, on r²SCAN's bands with spin–orbit coupling", "program": "The DFT code and BoltzTraP2 26.3.1", "known_error": "In our only tests with gaps over 1 eV in r²SCAN, on three oxides and TiCoSb, whose gaps reach 2.2 eV, it fell short of all 14 measured coefficients, typically by a third."}, "notes": ["BoltzTraP2 interpolated the bands from 315 k-points that symmetry leaves distinct, and misses further points near the edges by about 1 meV.", "Each mass is that of one parabolic band with as many holes and the same conductivity or Seebeck coefficient.", "The values without an axis are for grains of all orientations side by side. In so low a symmetry the axes are the conductivity's principal ones, which are found anew at each doping and temperature.", "While one sign of carrier conducts, the coefficient depends on how the relaxation time changes with energy, and not on its length. The second set of values has scattering in proportion to the density of states, which in doped crystals missed measurements by more, nearly always falling short, and sometimes had the wrong sign.", "The highest power factor is sought among the dopings of 10¹⁷ to 10²¹ per cm³ that give the coefficient the carriers' own sign, and leave the Fermi level within 0.5 eV of the gap.", "Doping only moves the Fermi level in the static crystal's bands, which is crude at 10²¹ per cm³. Phonon drag and polarons are left out, and whether the crystal can be so doped or so heated isn't calculated.", "The remaining notes are on the crystal's structure and ground state.", "The gap in r²SCAN is typically 20 to 30% too narrow, by our tests."], "structure": {"cell": {"a": 5.474, "b": 5.429, "c": 6.606, "beta": 108.14}, "sites": [["Y", "2e", 0.2003, 0.25, 0.0369], ["Y", "2e", 0.273, 0.25, 0.5641], ["Cr", "2e", 0.7557, 0.25, 0.1989], ["N", "2e", 0.5513, 0.25, 0.3521], ["N", "2e", 0.586, 0.25, 0.936], ["N", "4f", 0.0323, 0.5055, 0.7427]], "relaxed_in": "r²SCAN", "starting_structure": "a calculated one from the Alexandria database"}, "values": {"net_doping_per_cm3": [1e+18, 1e+19, 1e+20, 1e+21], "seebeck_coefficient_microvolt_per_K": {"300 K": [616, 418, 223, 64], "600 K": [688, 490, 293, 104], "900 K": [719, 525, 326, 130]}, "seebeck_coefficient_with_scattering_by_density_of_states_microvolt_per_K": {"300 K": [583, 385, 192, 46], "600 K": [657, 458, 262, 83], "900 K": [690, 496, 299, 106]}, "seebeck_coefficient_by_axis_microvolt_per_K": {"best conducting": {"300 K": [614, 416, 222, 66], "600 K": [689, 491, 294, 106], "900 K": [722, 526, 327, 131]}, "second": {"300 K": [618, 420, 225, 65], "600 K": [691, 493, 296, 106], "900 K": [720, 527, 329, 132]}, "third": {"300 K": [624, 426, 230, 51], "600 K": [682, 483, 285, 88], "900 K": [703, 514, 316, 119]}}, "conductivity_over_relaxation_time_1e18_per_ohm_m_s": {"300 K": [0.018, 0.18, 1.8, 17], "600 K": [0.017, 0.17, 1.7, 15], "900 K": [0.015, 0.15, 1.5, 13]}, "conductivity_over_relaxation_time_by_axis_1e18_per_ohm_m_s": {"best conducting": {"300 K": [0.039, 0.39, 3.8, 35], "600 K": [0.036, 0.36, 3.6, 33], "900 K": [0.033, 0.33, 3.2, 29]}, "second": {"300 K": [0.0092, 0.092, 0.92, 8.8], "600 K": [0.0088, 0.088, 0.87, 8.1], "900 K": [0.008, 0.08, 0.79, 7.1]}, "third": {"300 K": [0.006, 0.06, 0.6, 5.5], "600 K": [0.0056, 0.056, 0.56, 4.7], "900 K": [0.0049, 0.048, 0.47, 4.0]}}, "undoped_seebeck_coefficient_microvolt_per_K": {"900 K": -26}, "undoped_seebeck_coefficient_with_scattering_by_density_of_states_microvolt_per_K": {"900 K": -166}, "undoped_seebeck_coefficient_by_axis_microvolt_per_K": {"best conducting": {"900 K": 198}, "second": {"900 K": -446}, "third": {"900 K": -156}}, "undoped_conductivity_over_relaxation_time_1e18_per_ohm_m_s": {"900 K": 0.0013}, "undoped_conductivity_over_relaxation_time_by_axis_1e18_per_ohm_m_s": {"best conducting": {"900 K": 0.0023}, "second": {"900 K": 0.001}, "third": {"900 K": 0.00059}}, "undoped_carriers_of_each_sign_per_cm3": {"900 K": 4.2e+16}, "fermi_level_below_the_valence_band_top_eV": {"300 K": [-0.12, -0.06, 0.0, 0.13], "600 K": [-0.3, -0.18, -0.05, 0.12], "900 K": [-0.49, -0.31, -0.13, 0.09]}, "conductivity_mass_in_electron_masses": {"300 K": [1.6, 1.6, 1.6, 1.7], "600 K": [1.7, 1.7, 1.7, 1.9], "900 K": [1.9, 1.9, 1.9, 2.1]}, "seebeck_mass_in_electron_masses": {"300 K": [2.6, 2.6, 2.5, 2.2], "600 K": [2.3, 2.3, 2.2, 1.9], "900 K": [2.0, 2.0, 1.9, 1.7]}, "highest_power_factor_over_relaxation_time_1e10_W_per_m_K2_s": {"300 K": 10, "600 K": 20, "900 K": 25}, "doping_at_that_power_factor_per_cm3": {"300 K": 3e+20, "600 K": 4e+20, "900 K": 5e+20}, "seebeck_coefficient_at_that_power_factor_microvolt_per_K": {"300 K": 151, "600 K": 168, "900 K": 182}, "gap_of_these_bands_eV": 1.45}, "ground_state": {"method": "r²SCAN", "program": "dft", "energy_above_hull_meV_per_atom": 75, "magnetic_order": "none"}, "notes_on_the_results": {"notes": ["The bands have a gap of 1.45 eV, against a gap of 1.45 eV without spin–orbit coupling.", "Within 0.3 eV of their top, the valence bands have maxima at the zone-boundary point k = (0.5, 0, 0) (one valley). Here k is in the reciprocal axes of the conventional cell. Valleys with a barrier of under 15 meV between them count as one.", "The undoped values hang on the gap, and the coefficient above all on the assumption that electrons and holes have the same relaxation time. At 900 K they hold only for a perfect crystal, since a real one's defects can outnumber so few carriers. At 300 and 600 K the gap is too wide for the sums to give them."]}, "run_times": {"this_property": ["r²SCAN+SOC single point with band energies, 3 runs (14 atoms, 60 k-points): from 16 s (bands at 110 k-points) to 37 s (bands at 175 k-points) on 16 vCPUs (AMD EPYC), summing to 72 s.", "BoltzTraP2, band interpolation and Boltzmann transport (14 atoms, 11 bands, 315 irreducible k-points): 8 s on 4 vCPUs (AMD EPYC).", "BoltzTraP2, band interpolation and search for valleys (14 atoms, 11 bands, 315 irreducible k-points): 4 s on 4 vCPUs (AMD EPYC).", "Together these used 20 vCPU-minutes."]}}